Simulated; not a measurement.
{"formula": "Sc4Rh2PdIn", "space_group": "R-3m", "property": "relaxed structure and formation energy", "method": {"name": "r²SCAN", "program": "dft", "known_error": "On alloys and other crystals with few anions or none in our tests, it missed measured formation enthalpies by 0.05 eV per atom and volumes by 1.5% on average. Its competing phases and elements may have used any of our builds. Put on one zero, their energies agreed within 0.13 meV per atom in nine of ten, but about one magnetic run in fifty ended in another state."}, "notes": ["A learned potential took the relaxation's first steps, and DFT finished it. No distortion of lower symmetry was looked for, except any that an order of spins or orbitals brings, so the crystal may be unstable against one.", "The hull is built from a list of measured and predicted phases of these elements, in the same method. Most of those were relaxed by a learned potential and then loosely by DFT, which in a few left the potential's cell as it was.", "In our tests the cohesive energies of 22 transition metals missed by 0.4 eV per atom on average, and a compound carries its elements' errors in proportion.", "The states at the Fermi level are averaged over about 0.1 eV.", "A label such as Sc1 counts that element's sites, in the structure's order.", "Our list of phases has no other structure of this formula, so none was compared."], "values": {"formation_energy_eV_per_atom": -0.826, "energy_above_hull_meV_per_atom": 88, "cohesive_energy_eV_per_atom": 5.01, "band_gap_eV": 0.0, "states_at_fermi_level_per_eV_per_atom": 0.54, "unenhanced_sommerfeld_coefficient_mJ_per_K2_per_mol_of_atoms": 1.27, "density_g_per_cm3": 6.88, "volume_Å3_per_atom": 18.3, "magnetic_order": "none", "dimensions_of_bonding": 3, "is_polar": false, "nearest_neighbours_Å": {"Sc–Pd": 2.74, "Sc–Rh": 2.79, "Sc–In": 2.92}, "neighbours": {"Sc1": "1 Pd at 2.74 Å, 4 Rh (3 at 2.83 and 1 at 3.02 Å), 3 In at 2.92 Å and 6 Sc (3 at 3.30 and 3 at 3.49 Å)", "Sc2": "4 Rh (1 at 2.79 and 3 at 2.91 Å), 3 Pd at 2.84 Å, 1 In at 2.99 Å and 6 Sc (3 at 3.21 and 3 at 3.30 Å)", "Rh": "8 Sc at 2.79 to 3.02 Å, 3 In at 3.32 Å and 3 Pd at 3.32 Å", "Pd": "8 Sc (2 at 2.74 and 6 at 2.84 Å) [cube]", "In": "8 Sc (6 at 2.92 and 2 at 2.99 Å) and 6 Rh at 3.32 Å"}, "lowest_mixture_of_other_formulas": [{"formula": "ScRh", "space_group": "Pm-3m", "share_of_atoms": 0.47, "formation_energy_eV_per_atom": -1.075, "structure_is_from": "the Materials Project"}, {"formula": "Sc5Pd2In4", "space_group": "Pbam", "share_of_atoms": 0.275, "formation_energy_eV_per_atom": -0.746, "structure_is_by_analogy": true}, {"formula": "Sc6RhPd5", "space_group": "Cmmm", "share_of_atoms": 0.18, "formation_energy_eV_per_atom": -0.93, "structure_is_from": "Alexandria"}, {"formula": "Sc2In", "space_group": "P6_3/mmc", "share_of_atoms": 0.075, "formation_energy_eV_per_atom": -0.477, "structure_is_from": "the Materials Project"}], "energy_above_that_mixture_meV_per_atom": 88}, "structure": {"cell": {"a": 4.687, "c": 23.091}, "sites": [["Sc", "6c", 0, 0, 0.1189], ["Sc", "6c", 0, 0, 0.3706], ["Rh", "6c", 0, 0, 0.2497], ["Pd", "3a", 0, 0, 0], ["In", "3b", 0, 0, 0.5]], "relaxed_in": "r²SCAN", "before_relaxation": {"source": "a calculated one from the Alexandria database", "space_group": "R-3m", "cell": {"a": 4.702, "c": 23.279}, "sites": [["Sc", "6c", 0, 0, 0.1188], ["Sc", "6c", 0, 0, 0.3707], ["Rh", "6c", 0, 0, 0.25], ["Pd", "3a", 0, 0, 0], ["In", "3b", 0, 0, 0.5]]}}, "notes_on_the_results": {"notes": ["The formation energy is relative to hcp Sc (ferromagnetic in r²SCAN, unlike the real metal; the moments lower that metal by about 40 meV per Sc atom), fcc Rh, fcc Pd (ferromagnetic in r²SCAN, unlike the real metal; the moments lower that metal by about 10 meV per Pd atom) and tetragonal In.", "No lower state came from starting with parallel or opposed spins."]}, "run_times": {"relaxation_and_ground_state": ["The learned potential PET-MAD, first guess at the structure, which DFT may not use (8 atoms): 10 s on 4 vCPUs (Intel Xeon).", "r²SCAN single point, 9 runs: from 12 s (8 atoms, 256 k-points, light settings) to 67 s (16 atoms, 128 k-points, spin-polarised, light settings) on 4 vCPUs, summing to 4.0 min.", "r²SCAN single point, 2 runs (16 atoms, 128 k-points, spin-polarised, light settings): 12 to 13 s each on 16 vCPUs (AMD EPYC).", "r²SCAN relaxation (8 atoms, 256 k-points, 5 steps): 38 s on 4 vCPUs (Intel Xeon).", "r²SCAN single point with band energies (8 atoms, 338 k-points, bands at 154 k-points): 50 s on 4 vCPUs (Intel Xeon).", "Together these used 29 vCPU-minutes."]}}